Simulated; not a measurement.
{"formula": "MoSCl", "space_group": "F-43m", "property": "refractive index and optical absorption", "method": {"name": "r²SCAN by independent particles, moved to HSE06's gap, without excitons, local fields, phonons or spin–orbit coupling", "program": "dft", "known_error": "In our tests on 54 crystals with direct gaps over 1.2 eV, it missed the refractive index measured below the gap by 3% on average, while Abbe numbers were about a quarter too high, and absorption near the edge was often only half the measured."}, "notes": ["The onsets share the error of HSE06's gap. We have no test on such crystals, and in our tests on other compounds of early transition metals HSE06 was usually wider than the measured gap, mostly an edge of absorption, by 0.4 to 1.0 eV."], "caution": "Some of these results are doubtful; see the notes after them.", "values": {"refractive_index_at_long_wavelengths": 2.91, "electronic_permittivity": 8.49, "refractive_index_at_589_nm": 3.34, "abbe_number": null, "onset_of_direct_absorption_at_1_per_μm_eV": 2.1, "onset_above_band_gap_eV": 0.27, "onset_of_direct_absorption_at_10_per_μm_eV": 2.52, "direct_absorption_at_589_nm_per_μm": 1.0, "efficiency_of_an_ideal_solar_cell_0.5_μm_thick_by_direct_absorption_percent": 18.7}, "structure": {"cell": {"a": 9.759}, "sites": [["Mo", "16e", 0.1005, 0.1005, 0.1005], ["S", "16e", 0.8662, 0.8662, 0.8662], ["Cl", "16e", 0.3684, 0.3684, 0.3684]], "relaxed_in": "r²SCAN", "starting_structure": "a calculated one from the Materials Project"}, "ground_state": {"method": "r²SCAN", "program": "dft", "energy_above_hull_meV_per_atom": 0, "magnetic_order": "none"}, "notes_on_the_results": {"notes": ["Every transition is moved up by 0.73 eV, which makes the least direct gap 1.83 eV, as in HSE06. That is also its band gap.", "The transition across r²SCAN's least direct gap, at X, is forbidden or nearly so: its Kane energy 2|p|²/m is under 0.01 eV. The first transition at that point whose mean Kane energy is 1 eV or more lies 1.41 eV higher.", "Up to 9 eV, the mean ε₂, smoothed by 0.1 eV, has 5 peaks, of which the lowest in energy and the most prominent are 3.0 at 2.6 eV, 12 at 3.5 eV, 9.9 at 5.2 eV and 11 at 7.0 eV.", "Light of 589 nm lies above the direct gap, so the index there is the real part of a complex one, which we haven't tested and which can change fast with the wavelength. The index rises by 0.4592 from 656 to 486 nm, for an Abbe number of 5.1, which doesn't count, since the crystal absorbs at or near those wavelengths.", "Sunlight (AM1.5G) offers 18.8 mA/cm² above the band gap of 1.83 eV, of which a film 500 nm thick on a mirror, with no reflection at its front, absorbs 13.3. With only the radiative loss of a perfect absorber with that gap, a film's efficiency would be 18.7%.", "Spin–orbit coupling, which is left out, narrows the band gap by 0.05 eV, and may move the onsets by as much.", "The remaining notes are on the crystal's structure and ground state.", "At its size, the gap in r²SCAN is typically 20 to 40% too narrow, by our tests, and can be under half the real one."]}, "run_times": {"this_property": ["HSE06 single point (12 atoms, 4×4×4 k-mesh): 13 s on 16 vCPUs (AMD EPYC).", "r²SCAN single point with independent-particle optics (12 atoms, 4×4×4 k-mesh, 120 bands, k·p interpolation between the k-points): 25 s on 4 vCPUs (AMD EPYC).", "r²SCAN single point with independent-particle optics (12 atoms, 4×4×4 k-mesh, 1 k-point for the optics, 38 empty bands): 13 s on 4 vCPUs (Intel Xeon).", "Together these used 6.0 vCPU-minutes."]}}